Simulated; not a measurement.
{"formula": "FePdPtAu", "space_group": "P4mm", "property": "magnetic moments under pressure", "method": {"name": "r²SCAN, from cells of slightly less and more volume with the shape and atoms relaxed, at 0 K", "program": "dft", "known_error": "In our tests of r²SCAN on three strongly magnetic metals, the net moment's fall with pressure was within 12% of the measured one in two of them, but three times too small in YFe₂, and in 29 crystals whose d ln m/d ln V was 1 or more, another meta-GGA found no magnetic order in half, and typically differed by a factor of two in the rest."}, "notes": ["The values leave out spin–orbit coupling.", "The remaining notes are on the crystal's structure and ground state.", "r²SCAN puts the magnetic metals Cr, Fe and Co too low in energy beside many of their compounds, so one that has been made can seem unstable, most of all where that element is among its competing phases.", "r²SCAN can give a metal moments that are too large, or that the real one lacks, and can choose the wrong order."], "structure": {"cell": {"a": 2.878, "c": 7.334}, "sites": [["Fe", "1a", 0, 0, 0], ["Pd", "1b", 0.5, 0.5, 0.2243], ["Pt", "1b", 0.5, 0.5, 0.7809], ["Au", "1a", 0, 0, 0.4984]], "relaxed_in": "r²SCAN", "starting_structure": "a calculated one from the Alexandria database"}, "values": {"log_moment_slope_with_log_volume": 0.19, "hydrostatic_bulk_modulus_GPa": 183}, "ground_state": {"method": "r²SCAN", "program": "dft", "energy_above_hull_meV_per_atom": 43, "magnetic_order": "ferromagnetic"}, "notes_on_the_results": {"notes": ["With 2% less and more volume (steps of 0.02 in ln V), and the shape and atoms relaxed, in the same magnetic order, the pressure changes by +3.85 and −3.47 GPa, which is a bulk modulus of 183 GPa. Each 1% of volume changes a by 0.35% and c by 0.30%.", "The integral of the spin density's size, which is 1.09 μB per atom, changes by −0.39% when squeezed and by +0.36% when stretched, so d ln m/d ln V is 0.19. The net moment changes by −0.011 and +0.010 μB per formula unit."]}, "run_times": {"this_property": ["r²SCAN relaxation in a fixed cell, 5 runs (4 atoms, 3,468 k-points, spin-polarised): from 20 s (1 step) to 46 s (4 steps) on 16 vCPUs, summing to 2.2 min."]}}